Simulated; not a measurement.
{"formula": "LaMnO4", "space_group": "P2_1/c", "property": "effective masses", "method": {"name": "r²SCAN+U without spin–orbit coupling or phonons, as the bare bands' conductivity masses, averaged over each edge's carriers at 300 K", "program": "The DFT code and BoltzTraP2 26.3.1"}, "notes": ["A carrier's mass is the harmonic mean over directions.", "The distance to the next band is the least at one k-point, among the states within 0.1 eV of the edge.", "A density-of-states mass is that of one band with both spins which would hold as many carriers.", "The moments are held in their order, which a real crystal may have lost at 300 K. Another order, even of nearly the same energy, can halve or double a heavy mass.", "These masses can depend strongly on the U, and with the same U two codes differed by a quarter in one of our tests. Real carriers in such a crystal may hop as small polarons, which are left out.", "Coordinates of k are in the reciprocal axes of the conventional cell.", "The remaining notes are on the crystal's structure and ground state.", "In our tests on oxides, the gap in r²SCAN with a U missed measured ones by 0.5 eV on average, and was about as often too wide as too narrow.", "r²SCAN+U can choose the wrong magnetic order, or give one to a crystal that really has none."], "caution": "Some of these results are doubtful; see the notes after them.", "structure": {"cell": {"a": 6.666, "b": 7.257, "c": 8.381, "beta": 125.89}, "sites": [["La", "4e", 0.1794, 0.1558, 0.2807], ["Mn", "4e", 0.311, 0.6645, 0.1988], ["O", "4e", 0.1043, 0.6598, 0.6102], ["O", "4e", 0.1821, 0.0015, 0.7525], ["O", "4e", 0.3423, 0.6105, 0.0185], ["O", "4e", 0.394, 0.218, 0.1209]], "relaxed_in": "r²SCAN+U (U = 1.7 eV on Mn)", "starting_structure": "a guess, made by putting other elements into another crystal's structure, and relaxing or resizing it with learned potentials"}, "values": {"electron_mass_mₑ": 4.2, "electron_masses_by_direction_mₑ": {"at 5° from the normal to the bc plane": 1.9, "at 5° from c": 10, "along b": 11}, "electron_density_of_states_mass_mₑ": 4.6, "effective_density_of_conduction_states_at_300_K_per_cm3": 2.5e+20, "conduction_bottom_at": "near k = (0.5, 0.41, 0)", "distance_to_the_next_conduction_band_of_its_spin_eV": 0.0, "distance_to_the_conduction_bottom_of_the_other_spin_eV": 0.96, "hole_mass_mₑ": 1.7, "hole_masses_by_direction_mₑ": {"along a": 0.89, "normal to the ab plane": 2.8, "along b": 4.2}, "hole_density_of_states_mass_mₑ": 1.9, "effective_density_of_valence_states_at_300_K_per_cm3": 6.8e+19, "valence_top_at": "near k = (0.5, 0.41, 0)", "distance_to_the_next_valence_band_of_its_spin_eV": 0.0, "distance_to_the_valence_top_of_the_other_spin_eV": 1.2}, "ground_state": {"method": "r²SCAN+U", "program": "dft", "energy_above_hull_meV_per_atom": 61, "magnetic_order": "ferromagnetic", "kind_of_order_is_decided_in_this_method": false}, "notes_on_the_results": {"notes": ["Two bands of one spin meet at the valence top.", "The gap of these bands, 1.57 eV, is well under HSE06's, 2.95, but HSE06 can overstate the gaps of such compounds, so either may be the nearer.", "The remaining notes are on the crystal's structure and ground state.", "The magnetic order is undecided, since the lowest states are too close to rank with confidence.", "The gap depends on the order: in r²SCAN+U and on the same k-points, another state, with opposed spins and no net moment, has a gap that is 0.28 eV wider."], "on_the_method": {"known_error": "We have no test on magnets or on bands as narrow as its electrons', whose masses depend strongly on the functional and the U, and whose real carriers often hop as small polarons."}}, "run_times": {"this_property": ["r²SCAN+U single point with band energies, 6 runs (24 atoms, 128 k-points, spin-polarised): from 26 s (bands at 2 k-points) to 1.8 min (bands at 281 k-points) on 16 vCPUs (AMD EPYC), summing to 7.0 min.", "BoltzTraP2, band interpolation and Boltzmann transport (24 atoms, 12 bands, 566 irreducible k-points): 7 s on 4 vCPUs (AMD EPYC).", "Together these used 1.9 vCPU-hours."]}}